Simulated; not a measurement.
{"material": "amorphous Ta₇₅Ga₂₅ oxide", "family": "optical oxide films and glasses", "design": {"base": "Ta", "second": "Ga", "second_percent": 25, "third": null, "third_percent": 0, "fourth": null, "fourth_percent": 0}, "nominal_atomic_percent": {"Ga": 7.69, "O": 69.23, "Ta": 23.08}, "method": "The learned potential PET-MAD-S 1.6 cooled 6 melts of about 104 atoms (starting temperature 3900 to 4300 K) at 86 to 95 K/ps, with its pressure corrected to DFT's, to 45% of their starting temperature, and then to 300 K in a few ps. r²SCAN+rVV10 then relaxed each glass's atoms and volume at 0 K. Springs kept the hot anions from pairing. So fast a quench leaves more disorder than a real glass has, and the composition may really crystallise or unmix. VASP then calculated the cells in r²SCAN+rVV10 at one k-point, without spin. A cell counts as relaxed if no force is over 0.15 eV/Å. A learned potential proposes how the ions follow a strain or a field, and directions in which it slides are pinned. That can leave one cell's modulus a fifth too high. The moduli are Voigt's averages, an upper bound. Neighbours are counted within 1.32 times the cation's usual distance to its three nearest anions, and their means are over the cations. The mean bond length averages each kind of bond's median. The formation energy is from the elements' crystals and molecules, whose runs had their own cutoff and k-meshes, with no correction. The electrons' responses are plain r²SCAN's. The spectrum is of independent electrons on a finer mesh, with the empty bands raised by HSE06's shift. Tauc's line is fitted where α is 30,000 to 200,000 per cm, and no gap is given where it ends well below the cells' lowest transitions. The index is at 633 nm, from ε∞ in a finite field, with that spectrum's dispersion.", "check_against_measurements": {"summary": "Against measurements on dense films and bulk glasses of oxides and oxynitrides, this method's mean error, and its root-mean-square error in a change, were: density 1% low and 5% (45 cases); Young's modulus 18% low and 21% (29 cases); index 1% high and 3% (34 cases); dielectric constant κ 3% low and 37% (76 cases); Tauc gap 13% low and 23% (31 cases, and 1 with no value). Over amorphous materials of all sorts, they were 1% high and 2% for 50 bond lengths, and 1% high and 13% for 53 coordination numbers. No formation energy or thermal conductivity was compared.", "properties": {"density": {"bar": "met", "least_change_taken_as_resolved": "12%"}, "Young's modulus": {"bar": "missed, with an error in a change of 21% (23% among films), against a bar of 11% and 64% for predicting no change", "least_change_taken_as_resolved": "26%"}, "refractive index": {"bar": "missed, with an error in a change of 4.1% among films, against a bar of 3.5% and 19% for predicting no change", "least_change_taken_as_resolved": "7%"}, "dielectric constant κ": {"bar": "missed, with an error in a change of 37% (45% among films), against a bar of 15% and 90% for predicting no change", "least_change_taken_as_resolved": "57%"}, "Tauc gap": {"bar": "missed, with an error in a change of 23%, against a bar of 9% and 39% for predicting no change", "least_change_taken_as_resolved": "26%"}, "mean bond length": {"bar": "missed, with an error in a change of 2.7% among films, against a bar of 2% and 22% for predicting no change", "least_change_taken_as_resolved": "4%"}, "mean coordination number": {"bar": "missed, with an error in a change of 13% (15% among films), against a bar of 10% and 69% for predicting no change", "least_change_taken_as_resolved": "17%"}}}, "density_g_per_cm3": {"mean": 7.104, "standard_error": 0.067, "cells": 6}, "youngs_modulus_gpa": {"mean": 89.018, "standard_error": 2.948, "cells": 6}, "refractive_index": {"mean": 2.032, "standard_error": 0.006, "cells": 4}, "static_dielectric_constant": {"mean": 16.162, "standard_error": 0.802, "cells": 4}, "tauc_gap_ev": {"mean": 4.881, "standard_error": 0.008, "cells": 4}, "mean_coordination": {"mean": 5.359, "standard_error": 0.035, "cells": 6}, "mean_bond_length_angstrom": {"mean": 1.948, "standard_error": 0.004, "cells": 6}, "formation_energy_ev_per_atom": {"mean": -2.815, "standard_error": 0.006, "cells": 6}, "reuss_lower_bound_on_youngs_modulus_gpa": 74.845, "neighbours": {"Ga": {"O": {"number": 4.458, "median_distance_angstrom": 1.875}}, "O": {"Ga": {"number": 0.495, "median_distance_angstrom": 1.875}, "Ta": {"number": 1.887, "median_distance_angstrom": 1.967}}, "Ta": {"O": {"number": 5.66, "median_distance_angstrom": 1.967}}}, "spectrum": {"note": "Near and below the gap it includes the defect states that so fast a quench leaves.", "photon_energy_ev": [3.9, 4.4, 4.9, 5.4, 5.9, 6.4, 6.9, 7.4, 7.9], "epsilon_2": [0.0, 0.0, 0.042, 0.815, 2.712, 4.495, 5.215, 5.15, 4.793]}, "notes_on_the_results": {"remarks": ["HSE06's highest filled and lowest empty levels at Γ, which may be a defect's, lie 4.85, 4.83, 4.78, 4.80 eV apart in the cells. It puts the six levels on each side of the gap 1.08 eV further apart, on average, than r²SCAN does.", "Tauc's line is fitted to the cells' mean r²SCAN spectrum of independent electrons, raised by that much, where α is 30,000 to 200,000 cm⁻¹. α first reaches 10,000 cm⁻¹ at 5.05 eV and 100,000 cm⁻¹ at 5.45 eV.", "The cells' own indices are 2.019, 2.029, 2.046, 2.037, and those cells' mean density is 7.016 g/cm³."]}, "run_times": ["melt and quench on the learned potential PET-MAD-S 1.6 (with VASP's single points, to correct its pressure), 6 runs (104 atoms): 10,879 to 11,952 s each on 4 vCPUs (AMD EPYC).", "r²SCAN+rVV10 relaxation in VASP, 6 runs (104 atoms): 1,094 to 8,450 s each on 16 vCPUs (AMD EPYC, Intel Xeon).", "r²SCAN response to a field in VASP, 4 runs (104 atoms): 1,644 to 2,389 s each on 16 vCPUs (AMD EPYC, Intel Xeon).", "r²SCAN+rVV10 force constants in VASP, 4 runs (104 atoms): 1,103 to 1,716 s each on 16 vCPUs (AMD EPYC).", "r²SCAN+rVV10 elastic constants in VASP, 6 runs (104 atoms): 1,791 to 3,433 s each on 16 vCPUs (AMD EPYC, Intel Xeon).", "HSE06 levels in VASP, 4 runs (104 atoms): 375 to 456 s each on 16 vCPUs (AMD EPYC, Intel Xeon).", "r²SCAN optical spectrum in VASP, 4 runs (104 atoms): 684 to 1,436 s each on 16 vCPUs (AMD EPYC)."]}